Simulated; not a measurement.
{"formula": "CaCrMnP2", "space_group": "I-4m2", "property": "magnetic moments under pressure", "method": {"name": "r²SCAN, from cells of slightly less and more volume with the shape and atoms relaxed, at 0 K", "program": "dft", "known_error": "In our tests of r²SCAN on three strongly magnetic metals, the net moment's fall with pressure was within 12% of the measured one in two of them, but three times too small in YFe₂, and in 29 crystals whose d ln m/d ln V was 1 or more, another meta-GGA found no magnetic order in half, and typically differed by a factor of two in the rest."}, "notes": ["r²SCAN can give V, Cr or Mn moments that are too large, or that the real metal lacks, and may then make it far too soft. In one test, on ten metals in which a third or more of the atoms were of those elements and had at least 1 μB, three bulk moduli were 24 to 43% below the measured ones, and the rest within 18%.", "The remaining notes are on the crystal's structure and ground state.", "r²SCAN puts the magnetic metals Cr, Fe and Co too low in energy beside many of their compounds, so one that has been made can seem unstable, most of all where that element is among its competing phases.", "r²SCAN can give a metal moments that are too large, or that the real one lacks, and can choose the wrong order."], "values": {"log_moment_slope_with_log_volume": 0.53, "hydrostatic_bulk_modulus_GPa": 53.4}, "structure": {"cell": {"a": 3.941, "c": 11.346}, "sites": [["Ca", "2a", 0, 0, 0], ["Cr", "2c", 0, 0.5, 0.25], ["Mn", "2d", 0, 0.5, 0.75], ["P", "4e", 0, 0, 0.3686]], "relaxed_in": "r²SCAN", "starting_structure": "a calculated one from the Alexandria database"}, "ground_state": {"method": "r²SCAN", "program": "dft", "energy_above_hull_meV_per_atom": 29, "magnetic_order": "antiferromagnetic"}, "notes_on_the_results": {"notes": ["With 2% less and more volume (steps of 0.02 in ln V), and the shape and atoms relaxed, in the same magnetic order, the pressure changes by +1.09 and −1.04 GPa, which is a bulk modulus of 53.4 GPa. Each 1% of volume changes a by 0.19% and c by 0.62%.", "The integral of the spin density's size, which is 1.50 μB per atom, changes by −1.10% when squeezed and by +1.01% when stretched, so d ln m/d ln V is 0.53."]}, "run_times": {"this_property": ["r²SCAN relaxation in a fixed cell, 5 runs (10 atoms, 486 k-points, spin-polarised): from 14 s to 20 s (both of those: 3 steps) on 16 vCPUs, summing to 86 s."]}}